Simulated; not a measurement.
{"formula": "Lu", "space_group": "P6_3/mmc", "property": "relaxed structure and ground state", "method": {"name": "SCAN", "program": "VASP 6.6.1", "in_general": "The crystal is relaxed with density functional theory in VASP, a plane-wave PAW code, using SCAN, a meta-GGA functional, with spin. DFT starts from a learned potential's guess (PET-MAD or PET-OMat) where that lies near the starting structure, and from the starting structure too where the guess goes far. A few collinear magnetic orders are tried wherever a moment survives, and the relaxation keeps the starting symmetry unless such an order lowers it. All this is at 0 K, for perfectly ordered crystals, without zero-point energy, spin–orbit coupling, a Hubbard U or long-range dispersion forces. VASP gives the energies, forces and stresses, and our own optimiser moves the atoms and the cell, with the stress corrected for the finite cutoff."}, "caution": "Some of these results are doubtful; see the notes after them.", "structure": {"cell": {"a": 3.457, "c": 5.448}, "sites": [["Lu", "2c", "1/3", "2/3", 0.25]], "relaxed_in": "SCAN", "starting_structure": "a measured one from the Crystallography Open Database", "before_relaxation": {"space_group": "P6_3/mmc", "cell": {"a": 3.51, "c": 5.567}, "sites": [["Lu", "2c", "1/3", "2/3", 0.25]]}}, "values": {"volume_Å3_per_atom": 28.2, "density_g_per_cm3": 10.3, "formation_energy_eV_per_atom": 0.0, "band_gap_eV": 0.0, "magnetic_order": "ferromagnetic", "net_spin_moment_μB_per_formula_unit": 0.36, "largest_atomic_spin_moment_μB": 0.2}, "measured": ["Measured at an unlisted temperature: a = 3.510 Å and c = 5.567 Å (Harris and Raynor, Journal of the Less-Common Metals 17, 336, 1969; COD 1538083). The relaxed volume is 5.1% smaller."], "notes_on_the_results": {"notes": ["Relaxed Lu: space group P6_3/mmc, 2 atoms in the primitive cell, 28.20 Å³ per atom, 10.30 g/cm³", "Neighbours: Lu has 12 Lu (6 at 3.38 and 6 at 3.46 Å) [anticuboctahedron].", "Formation energy: 0.000 eV per atom, from hcp Lu (space group P6_3/mmc, ferromagnetic in SCAN, unlike the real metal).", "Magnetism: ferromagnetic, with a net moment of 0.36 μB per formula unit (μ₀M = 0.148 T). The moments within atomic spheres, whose radii are about 0.4 of each atom's shortest bond and so grow with it, are Lu 0.20 μB. DFT often gives a metal weak moments that the real one lacks, so these may not be real.", "This is the lowest state found from seven collinear starts. On the structure relaxed from parallel spins, rougher runs with fewer k-points give the states these energies in meV per Lu: parallel, 0; no moments, +7.9. With each relaxed and with the full k-points, the best other state lies 6.9 meV per Lu higher.", "Band gap (SCAN): none, so it is a metal. The density of states at the Fermi level, averaged over about 0.1 eV, is 1.42 per eV per atom. Its spin polarisation is 5%, in favour of the minority spin."]}, "run_times": {"this_calculation": ["VASP, SCAN single point, 12 runs (light settings): from 46 s (2 atoms, 847 k-points) to 11 min (4 atoms, 484 k-points, spin-polarised) on 4 vCPUs, summing to 50 min.", "VASP, SCAN single point, 5 runs (4 atoms, spin-polarised, light settings): from 3.6 min (504 k-points) to 1.8 h (576 k-points) on 16 vCPUs, summing to 2.2 h.", "The learned potential PET-OMat, finite-difference Hessian to precondition DFT's relaxation, 7 runs (2 atoms): 9 to 15 s each on 4 vCPUs (Intel Xeon), summing to 80 s.", "VASP, SCAN relaxation, 7 runs (2 atoms): from 3.6 min (1,152 k-points, 3 steps) to 69 min (2,250 k-points, spin-polarised, 5 steps) on 16 vCPUs, summing to 2.3 h.", "VASP, SCAN single point with band energies (2 atoms, 2,250 k-points, bands at 174 k-points, spin-polarised): 12 min on 16 vCPUs (Intel Xeon).", "Together these used 78 vCPU-hours."]}}